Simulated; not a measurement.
{"material": "Co(0001) on MoB₂(01−12) (rhombohedral MoB₂ structure)", "family": "metal films on ceramics with which they would react", "design": {"metal": "Co(0001)", "substrate": "MoB2(01-12)"}, "interface": "Co(0001) on MoB₂(01−12) (rhombohedral MoB₂ structure)", "metal_structure": "hcp", "model": "A clean film on a clean face, at 0 K. It is strained to a common cell with at least six of its atoms to a layer, and never to a smaller one or a multiple of that, even where the two lattices match, so it usually meets the face at many different sites. The work of adhesion is the work to part them, or twice the metal's surface energy if that is less. The contact angle follows from it by the Young–Dupré equation.", "method": "r²SCAN+rVV10 with PAW at 450 eV, in the DFT code. The learned potential PET-MAD searched for the face's reconstruction and the film's placing, and DFT relaxed the lowest that it found, with the ceramic's lower half held and the film's outer layers rigid. There is no dipole correction. Each material's crystal and surface energy, and an insulator's band edges, were calculated once beforehand, and aren't among this design's timed runs.", "check_against_measurements": {"summary": "This method failed its check. On 45 pairs that would react, changes in the work of adhesion were 1.3 J/m² from those of liquid drops, mostly read at second hand, where 0.45 was allowed and predicting none gives 0.94. Under half of the large changes had the right sign. The drops' works were divided by 0.78, for temperature. A real drop lies on the products of its reaction, while this film lies on the unreacted crystal. The angle was not scored, and the height and any barrier are unchecked.", "properties": {}}, "warnings": ["The pair was screened for reactions by a potential with no spin, which can miss this metal's."], "caution": "Some of these results are doubtful; see the notes after them.", "work_of_adhesion_J_per_m2": 3.91, "work_to_part_J_per_m2": 3.91, "work_to_part_before_sides_relax_J_per_m2": 4.99, "work_to_part_by_PET_MAD_J_per_m2": 4.04, "given_back_as_sides_relax_J_per_m2": {"film": 0.79, "ceramic": 0.29}, "contact_angle_degrees": 58, "metal_surface_energy_J_per_m2": 2.55, "ceramic_surface_energy_mean_of_both_faces_J_per_m2": 3.27, "first_layer_above_highest_ceramic_atom_angstrom": 1.65, "first_layer_to_nearest_ceramic_atom": {"Co–Mo": {"least_angstrom": 2.36, "mean_angstrom": 2.72, "film_atoms": 12, "film_atoms_near_the_least": 6, "near_means_within_angstrom": 0.35}, "Co–B": {"least_angstrom": 2.07, "mean_angstrom": 2.41, "film_atoms": 12, "film_atoms_near_the_least": 8, "near_means_within_angstrom": 0.35}}, "in_the_top_angstrom_of_a_cell_of_the_bare_face": "1 Mo and 4 B", "area_angstrom2": 64.7, "film_principal_strains": [0.0576, -0.0311], "angle_as_laid_between_film_shortest_in_plane_bond_and_face_shortest_repeat_degrees": 27.9, "k_mesh": [4, 3, 1], "crystals": ["MoB₂ is indexed in R-3m, with a = 3.010 Å, c = 20.848 Å, as DFT relaxed it. It started from the Materials Project's entry mp-2331, which PET-MAD relaxed first."], "structure_relaxed_by_PET_MAD": {"cell_angstrom": [[0.0, 7.163, 0.0], [-9.029, 0.0, 0.0], [0.0, 0.0, 27.489]], "elements": ["Mo", "Mo", "Mo", "B", "B", "B", "B", "B", "B", "B", "B", "B", "B", "B", "B", "Mo", "Mo", "Mo", "Mo", "Mo", "Mo", "B", "B", "B", "B", "B", "B", "B", "B", "B", "B", "B", "B", "Mo", "Mo", "Mo", "Mo", "Mo", "Mo", "B", "B", "B", "B", "B", "B", "B", "B", "B", "B", "B", "B", "Mo", "Mo", "Mo", "Mo", "Mo", "Mo", "B", "B", "B", "B", "B", "B", "B", "B", "B", "B", "B", "B", "Mo", "Mo", "Mo", "Co", "Co", "Co", "Co", "Co", "Co", "Co", "Co", "Co", "Co", "Co", "Co", "Co", "Co", "Co", "Co", "Co", "Co", "Co", "Co", "Co", "Co", "Co", "Co", "Co", "Co", "Co", "Co", "Co", "Co", "Co", "Co", "Co", "Co", "Co", "Co", "Co", "Co", "Co", "Co", "Co", "Co", "Co", "Co", "Co", "Co", "Co", "Co"], "positions_angstrom": [[-4.514, 6.334, 5.5], [-1.504, 6.334, 5.5], [-7.524, 6.334, 5.5], [-6.019, 0.826, 5.688], [-3.009, 0.826, 5.688], [-9.029, 0.826, 5.688], [-4.514, 4.21, 6.178], [-1.504, 4.21, 6.178], [-7.523, 4.21, 6.178], [-6.018, 4.948, 6.463], [-3.009, 4.948, 6.463], [-9.028, 4.948, 6.463], [-4.514, 1.199, 6.361], [-1.505, 1.199, 6.361], [-7.524, 1.199, 6.361], [-6.019, 2.784, 7.095], [-3.009, 2.784, 7.095], [-9.028, 2.784, 7.095], [-6.019, 6.914, 7.822], [-3.009, 6.914, 7.822], [-9.028, 6.914, 7.822], [-4.514, 1.432, 8.251], [-1.505, 1.432, 8.251], [-7.524, 1.432, 8.251], [-6.019, 4.78, 8.394], [-3.009, 4.78, 8.394], [-9.028, 4.78, 8.394], [-4.514, 5.577, 9.05], [-1.505, 5.577, 9.05], [-7.524, 5.577, 9.05], [-6.019, 1.691, 9.107], [-3.009, 1.691, 9.107], [-9.029, 1.691, 9.107], [-4.514, 3.424, 9.582], [-1.505, 3.424, 9.582], [-7.524, 3.424, 9.582], [-4.52, 0.382, 10.376], [-1.506, 0.384, 10.39], [-7.514, 0.381, 10.376], [-6.012, 2.098, 10.829], [-3.02, 2.094, 10.833], [-9.024, 2.09, 10.824], [-4.518, 5.381, 10.9], [-1.506, 5.379, 10.902], [-7.517, 5.378, 10.892], [-6.021, 6.212, 11.572], [-3.015, 6.211, 11.589], [-9.02, 6.208, 11.582], [-4.509, 2.349, 11.699], [-1.506, 2.344, 11.668], [-7.521, 2.345, 11.67], [-6.016, 4.053, 12.115], [-3.013, 4.048, 12.159], [-9.031, 4.044, 12.109], [-6.011, 1.024, 12.883], [-3.008, 1.002, 12.882], [-9.018, 0.99, 12.874], [-4.49, 2.659, 13.516], [-1.505, 2.715, 13.374], [-7.517, 2.635, 13.419], [-6.033, 6.046, 13.43], [-3.003, 6.028, 13.432], [-9.008, 6.036, 13.433], [-4.542, 6.844, 14.027], [-1.496, 6.848, 14.103], [-7.472, 6.84, 14.116], [-6.017, 2.842, 14.373], [-2.947, 2.926, 14.352], [-9.035, 2.845, 14.253], [-4.569, 4.707, 14.513], [-1.444, 4.691, 14.55], [-7.551, 4.61, 14.45], [-1.699, 6.601, 16.201], [-1.482, 8.679, 15.009], [-4.048, 7.204, 15.968], [-6.352, 6.177, 16.027], [-1.825, 10.364, 16.45], [-4.062, 9.644, 15.983], [-6.161, 8.477, 15.813], [-8.46, 7.525, 15.771], [-3.292, 12.078, 16.375], [-6.141, 10.834, 16.252], [-8.447, 9.899, 16.161], [-8.603, 12.392, 16.489], [-0.645, 7.294, 18.066], [-0.643, 9.658, 18.154], [-2.954, 8.53, 17.879], [-5.296, 7.369, 17.978], [-1.119, 12.071, 18.039], [-3.18, 10.833, 18.186], [-5.321, 9.681, 18.085], [-7.543, 8.545, 17.921], [-3.086, 6.248, 18.135], [-5.272, 12.151, 18.006], [-7.563, 10.954, 18.118], [-7.421, 6.229, 18.129], [-1.564, 6.141, 19.986], [-1.564, 8.528, 19.986], [-3.821, 7.335, 19.986], [-6.078, 6.141, 19.986], [-1.564, 10.916, 19.986], [-3.821, 9.722, 19.986], [-6.078, 8.528, 19.986], [-8.335, 7.335, 19.986], [-3.821, 12.11, 19.986], [-6.078, 10.916, 19.986], [-8.335, 9.722, 19.986], [-8.335, 12.11, 19.986], [-0.811, 7.335, 21.989], [-0.811, 9.722, 21.989], [-3.068, 8.528, 21.989], [-5.326, 7.335, 21.989], [-0.811, 12.11, 21.989], [-3.068, 10.916, 21.989], [-5.326, 9.722, 21.989], [-7.583, 8.528, 21.989], [-3.068, 6.141, 21.989], [-5.326, 12.11, 21.989], [-7.583, 10.916, 21.989], [-7.583, 6.141, 21.989]]}, "structure_relaxed_by_DFT": {"cell_angstrom": [[0.0, 7.163, 0.0], [-9.029, 0.0, 0.0], [0.0, 0.0, 27.489]], "elements": ["Mo", "Mo", "Mo", "B", "B", "B", "B", "B", "B", "B", "B", "B", "B", "B", "B", "Mo", "Mo", "Mo", "Mo", "Mo", "Mo", "B", "B", "B", "B", "B", "B", "B", "B", "B", "B", "B", "B", "Mo", "Mo", "Mo", "Mo", "Mo", "Mo", "B", "B", "B", "B", "B", "B", "B", "B", "B", "B", "B", "B", "Mo", "Mo", "Mo", "Mo", "Mo", "Mo", "B", "B", "B", "B", "B", "B", "B", "B", "B", "B", "B", "B", "Mo", "Mo", "Mo", "Co", "Co", "Co", "Co", "Co", "Co", "Co", "Co", "Co", "Co", "Co", "Co", "Co", "Co", "Co", "Co", "Co", "Co", "Co", "Co", "Co", "Co", "Co", "Co", "Co", "Co", "Co", "Co", "Co", "Co", "Co", "Co", "Co", "Co", "Co", "Co", "Co", "Co", "Co", "Co", "Co", "Co", "Co", "Co", "Co", "Co", "Co", "Co"], "positions_angstrom": [[-4.514, 6.334, 5.5], [-1.504, 6.334, 5.5], [-7.524, 6.334, 5.5], [-6.019, 0.826, 5.688], [-3.009, 0.826, 5.688], [-9.029, 0.826, 5.688], [-4.514, 4.21, 6.178], [-1.504, 4.21, 6.178], [-7.523, 4.21, 6.178], [-6.018, 4.948, 6.463], [-3.009, 4.948, 6.463], [-9.028, 4.948, 6.463], [-4.514, 1.199, 6.361], [-1.505, 1.199, 6.361], [-7.524, 1.199, 6.361], [-6.019, 2.784, 7.095], [-3.009, 2.784, 7.095], [-9.028, 2.784, 7.095], [-6.019, 6.914, 7.822], [-3.009, 6.914, 7.822], [-9.028, 6.914, 7.822], [-4.514, 1.432, 8.251], [-1.505, 1.432, 8.251], [-7.524, 1.432, 8.251], [-6.019, 4.78, 8.394], [-3.009, 4.78, 8.394], [-9.028, 4.78, 8.394], [-4.514, 5.577, 9.05], [-1.505, 5.577, 9.05], [-7.524, 5.577, 9.05], [-6.019, 1.691, 9.107], [-3.009, 1.691, 9.107], [-9.029, 1.691, 9.107], [-4.514, 3.424, 9.582], [-1.505, 3.424, 9.582], [-7.524, 3.424, 9.582], [-4.516, 0.377, 10.388], [-1.506, 0.378, 10.401], [-7.522, 0.376, 10.387], [-6.019, 2.092, 10.82], [-3.011, 2.095, 10.821], [-9.029, 2.092, 10.82], [-4.514, 5.385, 10.885], [-1.505, 5.384, 10.89], [-7.526, 5.383, 10.883], [-6.022, 6.185, 11.546], [-3.014, 6.19, 11.573], [-9.025, 6.188, 11.573], [-4.513, 2.348, 11.673], [-1.506, 2.339, 11.675], [-7.526, 2.348, 11.668], [-6.019, 4.048, 12.106], [-3.004, 4.042, 12.124], [-9.037, 4.04, 12.118], [-6.024, 1.023, 12.879], [-3.015, 1.015, 12.901], [-9.022, 1.013, 12.897], [-4.514, 2.657, 13.447], [-1.5, 2.697, 13.413], [-7.52, 2.658, 13.432], [-6.027, 6.014, 13.398], [-3.0, 6.014, 13.418], [-9.038, 6.019, 13.415], [-4.555, 6.791, 13.977], [-1.51, 6.851, 14.118], [-7.502, 6.797, 14.012], [-6.017, 2.882, 14.329], [-2.993, 2.905, 14.283], [-9.025, 2.885, 14.282], [-4.533, 4.642, 14.442], [-1.49, 4.693, 14.5], [-7.52, 4.626, 14.44], [-1.531, 6.499, 16.382], [-1.506, 8.757, 15.242], [-3.633, 7.384, 15.73], [-6.034, 6.271, 15.966], [-1.629, 10.843, 16.632], [-3.789, 9.784, 16.218], [-6.037, 8.607, 15.983], [-8.332, 7.52, 15.815], [-3.673, 12.279, 16.6], [-6.088, 10.943, 16.388], [-8.445, 9.904, 16.319], [-8.477, 12.416, 16.554], [-0.429, 7.466, 18.203], [-0.541, 9.816, 18.385], [-2.609, 8.61, 17.913], [-4.953, 7.495, 17.944], [-0.731, 12.231, 18.398], [-2.963, 10.976, 18.423], [-5.09, 9.822, 18.26], [-7.262, 8.737, 18.081], [-2.852, 6.326, 18.362], [-5.219, 12.289, 18.287], [-7.457, 11.118, 18.32], [-7.268, 6.386, 18.166], [-1.468, 6.258, 20.284], [-1.468, 8.646, 20.284], [-3.725, 7.452, 20.284], [-5.982, 6.258, 20.284], [-1.468, 11.034, 20.284], [-3.725, 9.84, 20.284], [-5.982, 8.646, 20.284], [-8.239, 7.452, 20.284], [-3.725, 12.228, 20.284], [-5.982, 11.034, 20.284], [-8.239, 9.84, 20.284], [-8.239, 12.228, 20.284], [-0.715, 7.452, 22.288], [-0.715, 9.84, 22.288], [-2.972, 8.646, 22.288], [-5.23, 7.452, 22.288], [-0.715, 12.228, 22.288], [-2.972, 11.034, 22.288], [-5.23, 9.84, 22.288], [-7.487, 8.646, 22.288], [-2.972, 6.258, 22.288], [-5.23, 12.228, 22.288], [-7.487, 11.034, 22.288], [-7.487, 6.258, 22.288]]}, "notes_on_the_results": {"warnings": ["Some of the ceramic's atoms have moments in the joined cell, so its bare slab was relaxed with spin too, from those moments. That lowered it by 0.01 J/m², with moments that ended at up to 0.25 μB. The work to part allows for this, though only roughly, since the two cells' moments needn't be arranged alike. The ceramic's surface energy doesn't.", "By PET-MAD's energies of known phases, these two would react, by 0.29 eV an atom. This is their contact before any new phase has grown."]}, "run_times": ["search of a film's placings with PET-MAD (120 atoms): 133 s on 16 vCPUs (AMD EPYC).", "r²SCAN+rVV10 relaxation of a slab (120 atoms): 2,210 s on 60 vCPUs (AMD EPYC).", "r²SCAN+rVV10 relaxation of a slab, 6 runs (48 to 72 atoms): 95 to 4,892 s each on 16 vCPUs (AMD EPYC, Intel Xeon)."]}